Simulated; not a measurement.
{"series": "Knocking H, kicked with any ligands of its own, off Si₀.₅Ge₀.₅(100)-(2×1), with one H on each dimer atom, along the normal, after a modification (added HCl)", "what_changes": "the coverage, and with it the site", "about": "These values are gathered from the members' own records, and the series may have further members that aren't given here. A pair of members is compared in the methods that have both. The methods disagree on it if two put it in opposite orders, each by more than any stated margin, and it's otherwise too close to tell if one is within that margin. Signs are counted likewise. A percentage is null where the mean size is within the margin. Agreement between methods doesn't show that they're right.", "quantities": [{"quantity": "the least kick that takes it off, in eV", "methods_and_checks": ["Molecular dynamics in r²SCAN in VASP, on few k-points, with each threshold found to within 3%. Where surfaces are compared, each has one site, chosen for its few bonds to the host, and beside a foreign atom if any is. It needn't be the easiest site. A group's atoms all get the same velocity, and the threshold for a recoil of just one of them could be quite different. A sample was searched again in other functionals. Three thresholds in r²SCAN were checked against electron-beam damage. A threshold's largest part is the energy to free an atom, which was checked by 24 elements' cohesive energies, without zero-point or spin–orbit terms. In r²SCAN those are a mean of 0.36 eV (6%) off, and the differences between elements 0.51 eV (25%), of which 94% have the right sign. The three thresholds meet the marks that were set beforehand, and those differences miss theirs, of 20%. Neither check has a surface of this sort, so it's unchecked."], "members": [{"member": "none: H from atom 75, with 1 bond to Ge", "r²SCAN": 3.24}, {"member": "1 in the cell, or 0.8 per nm²: H from atom 77, with 1 bond to Ge", "r²SCAN": 3.24}, {"member": "2 in the cell, or 1.6 per nm²: H from atom 72, with 1 bond to Ge", "r²SCAN": 3.23}, {"member": "3 in the cell, or 2.4 per nm²: H from atom 64, with 1 bond to Ge", "r²SCAN": 3.24}, {"member": "4 in the cell, or 3.3 per nm²: H from atom 73, with 1 bond to Ge", "r²SCAN": 3.25}, {"member": "6 in the cell, or 4.9 per nm²: H from atom 74, with 1 bond to Ge", "r²SCAN": 3.35}]}, {"quantity": "the frozen removal energy, in eV", "methods_and_checks": ["In VASP, on few k-points. The energy to take the kicked atoms far away with every atom frozen, theirs and the slab's, as single points on the r²SCAN structure. The slab and the free atoms are each neutral, and each the lowest that a few starting spins led to. The other methods start from r²SCAN's electronic states, and only rVV10 has long-range dispersion. Nothing relaxes, so it's more than a desorption energy. It can't be measured."], "members": [{"member": "none: H from atom 75, with 1 bond to Ge", "r²SCAN": 3.17, "r²SCAN+rVV10": 3.18, "PBEsol": 3.16, "RPBE": 2.96, "HSE06": 3.15}, {"member": "1 in the cell, or 0.8 per nm²: H from atom 77, with 1 bond to Ge", "r²SCAN": 3.18, "r²SCAN+rVV10": 3.19, "PBEsol": 3.17, "RPBE": 2.97, "HSE06": 3.16}, {"member": "2 in the cell, or 1.6 per nm²: H from atom 72, with 1 bond to Ge", "r²SCAN": 3.17, "r²SCAN+rVV10": 3.19, "PBEsol": 3.16, "RPBE": 2.95, "HSE06": 3.15}, {"member": "3 in the cell, or 2.4 per nm²: H from atom 64, with 1 bond to Ge", "r²SCAN": 3.17, "r²SCAN+rVV10": 3.19, "PBEsol": 3.17, "RPBE": 2.95, "HSE06": 3.15}, {"member": "4 in the cell, or 3.3 per nm²: H from atom 73, with 1 bond to Ge", "r²SCAN": 3.18, "r²SCAN+rVV10": 3.2, "PBEsol": 3.18, "RPBE": 2.96, "HSE06": 3.16}, {"member": "6 in the cell, or 4.9 per nm²: H from atom 74, with 1 bond to Ge", "r²SCAN": 3.25, "r²SCAN+rVV10": 3.27, "PBEsol": 3.25, "RPBE": 3.0, "HSE06": 3.23}], "agreement": {"margin": 0.1, "all methods": {"on_each_member's_sign": {"agree": 6, "disagree": 0}, "on_each_pair's_order": {"agree": 0, "disagree": 0, "too_close_to_tell": 15}}, "r²SCAN+rVV10 against r²SCAN": {"on_each_member's_sign": {"agree": 6, "disagree": 0}, "on_each_pair's_order": {"agree": 0, "disagree": 0, "too_close_to_tell": 15}, "mean_difference": 0.0167, "mean_absolute_difference_as_percent_of_the_mean_size": 0.5, "mean_absolute_difference_in_changes_between_members_as_percent_of_their_mean_size": null}, "PBEsol against r²SCAN": {"on_each_member's_sign": {"agree": 6, "disagree": 0}, "on_each_pair's_order": {"agree": 0, "disagree": 0, "too_close_to_tell": 15}, "mean_difference": -0.005, "mean_absolute_difference_as_percent_of_the_mean_size": 0.2, "mean_absolute_difference_in_changes_between_members_as_percent_of_their_mean_size": null}, "RPBE against r²SCAN": {"on_each_member's_sign": {"agree": 6, "disagree": 0}, "on_each_pair's_order": {"agree": 0, "disagree": 0, "too_close_to_tell": 15}, "mean_difference": -0.222, "mean_absolute_difference_as_percent_of_the_mean_size": 7.0, "mean_absolute_difference_in_changes_between_members_as_percent_of_their_mean_size": null}, "HSE06 against r²SCAN": {"on_each_member's_sign": {"agree": 6, "disagree": 0}, "on_each_pair's_order": {"agree": 0, "disagree": 0, "too_close_to_tell": 15}, "mean_difference": -0.02, "mean_absolute_difference_as_percent_of_the_mean_size": 0.6, "mean_absolute_difference_in_changes_between_members_as_percent_of_their_mean_size": null}}}]}